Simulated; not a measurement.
{"formula": "V3CoRh2", "space_group": "Cmmm", "property": "Bader charges", "method": {"name": "r²SCAN, with Bader's analysis of the density", "program": "our DFT code", "known_error": "In our tests on over 100 crystals, our DFT code's and VASP's mean charges of an element differed by 0.01 e in the median, and by about 0.3 e at most, in perchlorates, where our DFT code's match a calculation with all the electrons."}, "notes": ["Sites are numbered by element in the order of the structure's list, and are given only where an element's atoms differ by 0.05 e or more.", "A Bader charge is not an oxidation state: in a salt it's usually smaller, and in an alloy it also counts how the atoms share the space.", "Our own script averages the atoms' charges, and gives any maximum of the density on a bond between two like atoms of a non-metal or metalloid to those atoms.", "Electrons between the atoms, as in an electride, count as an atom's unless the density has a maximum there.", "The remaining notes are on the crystal's structure and ground state.", "r²SCAN puts the magnetic metals Cr, Fe and Co too low in energy beside many of their compounds, so one that has been made can seem unstable, most of all where that element is among its competing phases.", "r²SCAN can give a metal moments that are too large, or that the real one lacks, and can choose the wrong order."], "caution": "The crystal's structure or ground state is in some doubt; see the notes after the results.", "structure": {"cell": {"a": 3.834, "b": 11.464, "c": 7.076}, "sites": [["V", "4k", 0, 0, 0.2449], ["V", "8n", 0, 0.3302, 0.2397], ["Co", "4i", 0, 0.1691, 0], ["Rh", "2b", 0.5, 0, 0], ["Rh", "2c", 0.5, 0, 0.5], ["Rh", "4j", 0, 0.1664, 0.5]], "relaxed_in": "r²SCAN", "starting_structure": "a calculated one from the Alexandria database"}, "values": {"mean_charges_e": {"V": 0.98, "Co": -0.74, "Rh": -1.11}, "charges_of_unlike_sites_e": {"V1": 1.03, "V2": 0.96, "Rh1": -1.36, "Rh2": -1.0, "Rh3": -1.03}, "mean_basin_volumes_Å3": {"V": 10.0, "Co": 13.6, "Rh": 17.1}}, "ground_state": {"method": "r²SCAN", "program": "our DFT code", "energy_above_hull_meV_per_atom": 69, "magnetic_order": "antiferromagnetic", "kind_of_order_is_decided_in_this_method": false}, "notes_on_the_results": {"notes": ["The remaining notes are on the crystal's structure and ground state.", "The magnetic order is undecided, since the lowest states are too close to rank with confidence.", "In its magnetic order, a distortion shifts atoms by up to 0.01 Å, which is averaged out in the structure that is given."]}, "run_times": {"this_property": ["Our DFT code, r²SCAN single point with Bader charges (12 atoms, 540 k-points, spin-polarised): 3.4 min on 16 vCPUs (AMD EPYC)."]}}